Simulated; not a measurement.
{"formula": "YAg3Ga3", "space_group": "P2_1/m", "property": "orbital make-up of the electronic states", "method": {"name": "r²SCAN, with Löwdin's projections of the states", "program": "our DFT code", "known_error": "In our tests on 61 crystals, our DFT code and VASP agreed within 0.05 eV on a centre and 1 point on a share nine times in ten, but another choice of orbitals often changes a share by 10 to 60% of itself, and typically moves a centre by 0.1 eV, or by 0.3 for an early metal's d and 0.7 for a metal's p."}, "notes": ["Our DFT code projects the states on free atoms' orbitals, made orthogonal by Löwdin's method, and our own script averages over energy, so counts and shares are approximate.", "A shell's centre is the mean energy of the middle 80% of its filled states, over all its element's atoms, and its marks are the means around their 10% and 90% points. Its count includes its share of the bonds, so a formally empty shell has one too.", "Energies are from the Fermi level, and states are counted down to −12 eV, or −17 for Y 4d, Ga 4s and Ga 4p. A shell may have gaps between its marks, so its centre is a mean and needn't be a level. Weight in a distant band can pull a mark far out, and the centre too.", "Densities of states are of both spins, and are converged to about 5%, except beside narrow peaks and in dips. Those at the Fermi level are averaged over about 0.1 eV, so beside a steep edge they take in its tail.", "The rest of the states lies in shells that aren't named, such as most elements' outer s, or in no orbital, as between the atoms. Most metals' empty p shells aren't projected on, so their neighbours' counts and shares take in part of that weight.", "The d shell of Y is wide enough to take in part of the neighbours' states, so its weight in the filled states and at the Fermi level can be too high."], "structure": {"cell": {"a": 6.847, "b": 4.328, "c": 9.351, "beta": 110.66}, "sites": [["Y", "2e", 0.2335, 0.25, 0.1197], ["Ag", "2e", 0.0007, 0.25, 0.7495], ["Ag", "2e", 0.1191, 0.25, 0.4576], ["Ag", "2e", 0.6733, 0.25, 0.3575], ["Ga", "2e", 0.433, 0.25, 0.8421], ["Ga", "2e", 0.5836, 0.25, 0.6082], ["Ga", "2e", 0.7743, 0.25, 0.1076]], "relaxed_in": "r²SCAN", "starting_structure": "a calculated one from the Alexandria database"}, "values": {"filled_shells": {"Y 4d": {"electrons_per_atom": 2.2, "centre_eV": -2.48, "lower_mark_eV": -6.9, "upper_mark_eV": -0.3}, "Ag 4d": {"electrons_per_atom": 9.8, "centre_eV": -5.28, "lower_mark_eV": -6.4, "upper_mark_eV": -4.0}, "Ga 4s": {"electrons_per_atom": 1.2, "centre_eV": -6.75, "lower_mark_eV": -9.7, "upper_mark_eV": -2.1}, "Ga 4p": {"electrons_per_atom": 2.4, "centre_eV": -3.49, "lower_mark_eV": -7.8, "upper_mark_eV": -0.7}}, "states_at_the_fermi_level_per_eV_per_atom": 0.32, "mean_states_per_eV_per_atom_in_ranges_from_the_fermi_level": {"−1.5 to 0 eV": 0.34, "−0.3 to 0 eV": 0.31, "0 to 0.3 eV": 0.32, "0 to 1.5 eV": 0.36}, "shares_at_the_fermi_level_percent": {"Ga 4p": 39, "Y 4d": 32, "Ag 4d": 7, "Ga 4s": 6, "the rest": 17}, "states_at_the_fermi_level_per_eV_per_atom_of_its_element": {"Y 4d": 0.7, "Ag 4d": 0.051, "Ga 4s": 0.048, "Ga 4p": 0.29}}, "ground_state": {"method": "r²SCAN", "program": "our DFT code", "energy_above_hull_meV_per_atom": 89, "magnetic_order": "none"}, "notes_on_the_results": {"notes": ["Within 1.5 eV of the Fermi level the density of states, per eV and atom and averaged over about 0.1 eV, is highest (0.51) at the upper end of that range. Within 1.5 eV of the Fermi level it is lowest (0.29) at +0.80 eV."]}, "run_times": {"this_property": ["Our DFT code, r²SCAN single point with density of states (14 atoms, 192 k-points, 1,200-point k-mesh for the density of states): 71 s on 16 vCPUs (Intel Xeon)."]}}